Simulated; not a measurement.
{"formula": "V2Te3", "space_group": "R-3c", "property": "electric field gradients and quadrupole couplings", "method": {"name": "r²SCAN", "program": "dft", "known_error": "In our tests on 74 crystals, none a known magnet or with a U, 83 quadrupole couplings lay typically 10% from the measured ones, but small ones can be far off, and in four salts with nearly degenerate d orbitals Fe's Mössbauer splittings were mostly 1.6 to 3 times too large."}, "notes": ["The gradients are for atoms at rest. Vzz is the tensor's principal value of largest size. A coupling is the size of eQVzz/h, for the isotope's tabulated quadrupole moment Q (Stone, IAEA, INDC(NDS)-0833, 2021).", "Spin–orbit coupling is left out, which can move the gradients at and beside Te. In our tests it moved some heavy elements' by next to nothing, and Bi's in Bi₂Se₃ by over half.", "The gradients are those of the magnetic state, whose order, uneven filling of the orbitals or slight distortion can give a site a gradient or an asymmetry that the structure's symmetry forbids. Where it makes a site's atoms differ, the largest is given. An NQR line leaves out the hyperfine field of that order, which would split it.", "The remaining notes are on the crystal's structure and ground state.", "r²SCAN can give a metal moments that are too large, or that the real one lacks, and can choose the wrong order.", "r²SCAN's large moments on V made several metals' volumes over 5% too large in our tests."], "caution": "Some of these results are doubtful; see the notes after them.", "structure": {"cell": {"a": 6.935, "c": 18.14}, "sites": [["V", "12c", 0, 0, 0.1656], ["Te", "18e", 0.3316, 0, 0.25]], "relaxed_in": "r²SCAN", "starting_structure": "a calculated one, made by putting other elements into a structure from the Materials Project or the Crystallography Open Database and relaxing it with the learned potential PET-OMat"}, "values": {"sites": {"V": {"Vzz_1e21_V_per_m2": 1.5, "asymmetry": 0.0, "Vzz_axis": "along c (towards a neighbouring V)", "isotope": "51V", "quadrupole_coupling_size_MHz": 1.88, "highest_NQR_line_MHz": 0.404}, "Te": {"Vzz_1e21_V_per_m2": 6.47, "asymmetry": 0.81}}}, "ground_state": {"method": "r²SCAN", "program": "dft", "energy_above_hull_meV_per_atom": 27, "magnetic_order": "ferromagnetic"}, "notes_on_the_results": {"notes": ["By Löwdin's projections, V's d orbitals hold 3.86 electrons, and dxy + dx²−y² − (dxz + dyz)/2 − dz² is +0.14, with z along the axis of Vzz. These counts move charge from anions to cations, so they compare only between sites with like neighbours, and to about 0.03 electron. A positive imbalance makes Vzz more positive, but uneven p orbitals, which aren't counted, often outweigh it.", "At Te, a coarser mesh of k-points may change the gradient by up to a quarter, or by 0.04 × 10²¹ V/m² where it is small.", "Where the asymmetry is near 1, Vzz's sign and axis say little.", "The remaining notes are on the crystal's structure and ground state.", "The search of magnetic orders also led to another form, with space group C2/c and 25.11 Å³ per atom, which is 7 meV per atom lower.", "Another structure of this formula, one built by analogy in space group P-1, lies 23 meV per atom below the crystal."]}, "run_times": {"this_property": ["r²SCAN single point with electric field gradients, 2 runs (10 atoms, spin-polarised): 31 s (9×9×9 k-mesh) and 81 s (12×12×12 k-mesh) on 16 vCPUs (AMD EPYC).", "r²SCAN single point (10 atoms, 7×7×7 k-mesh, spin-polarised): 28 s on 16 vCPUs (AMD EPYC).", "Together these used 37 vCPU-minutes."]}}